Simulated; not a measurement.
{"material": "amorphous Sb₁₃As₆Ge₆Se₇₅", "nominal_atomic_percent": {"As": 6.0, "Ge": 6.0, "Sb": 13.0, "Se": 75.0}, "how_its_cells_were_made": "A learned potential (a NEP) cooled 6 melts of about 100 atoms (starting temperature 1200 K) at 0.7 K/ps, under 0.3 GPa, and another, PET-MAD, annealed them. VASP, in r²SCAN+rVV10 without spin, then relaxed each glass's atoms and volume at 0 K. The melts were cooled under a load, which was chosen to bring six trial glasses near their measured densities. So fast a quench leaves more disorder than a real glass has, and the composition may really crystallise or unmix.", "cell": "Number 1 of 6. One cell's values scatter about the glass's.", "atoms_in_the_cell": {"As": 6, "Ge": 6, "Sb": 12, "Se": 73}, "structure": {"method": "A learned potential's quench, last relaxed in r²SCAN+rVV10 by our DFT code.", "cubic_cell_side_angstrom": 14.414, "positions_angstrom": {"As": [[0.93, 4.59, 0.34], [10.42, 14.2, 4.07], [6.4, 3.01, 1.48], [9.92, 11.18, 0.35], [0.48, 8.94, 7.12], [14.11, 2.65, 3.38]], "Ge": [[13.47, 4.85, 10.51], [9.86, 4.97, 10.33], [2.71, 0.19, 7.31], [14.39, 1.62, 12.06], [4.61, 11.5, 1.13], [11.45, 1.96, 10.5]], "Sb": [[7.74, 11.68, 6.68], [4.67, 2.13, 4.66], [7.45, 4.34, 5.55], [13.33, 13.69, 6.64], [11.54, 10.56, 8.05], [13.26, 8.53, 10.81], [2.42, 9.89, 3.75], [7.76, 6.87, 8.57], [3.81, 11.41, 7.53], [5.8, 3.73, 12.24], [7.48, 9.48, 2.18], [2.04, 11.44, 12.41]], "Se": [[1.17, 7.26, 5.39], [14.17, 12.15, 0.5], [12.57, 3.34, 8.92], [4.33, 12.27, 13.3], [14.14, 10.56, 9.48], [9.55, 6.19, 2.0], [1.01, 3.6, 11.18], [11.59, 10.0, 13.47], [2.75, 9.83, 10.38], [8.01, 6.2, 11.11], [5.84, 8.04, 5.78], [8.49, 9.35, 14.22], [6.76, 12.64, 1.11], [9.6, 11.34, 11.32], [14.28, 6.35, 13.62], [5.8, 10.31, 5.22], [9.97, 2.58, 1.97], [10.88, 8.76, 9.78], [2.44, 5.99, 12.13], [9.48, 12.89, 13.13], [14.33, 6.67, 9.28], [3.7, 7.86, 13.13], [1.95, 9.31, 13.94], [11.19, 2.53, 5.14], [10.83, 7.41, 3.64], [14.19, 14.27, 10.43], [11.64, 5.61, 11.86], [11.46, 1.07, 7.02], [5.5, 1.53, 9.11], [14.0, 0.06, 0.76], [9.32, 9.68, 6.71], [7.08, 13.58, 3.23], [11.84, 14.07, 9.93], [3.02, 12.26, 2.68], [1.36, 0.89, 13.87], [7.31, 1.57, 14.16], [4.75, 9.09, 11.35], [9.07, 13.72, 8.51], [4.42, 13.48, 6.07], [6.27, 4.86, 7.8], [12.45, 12.93, 4.29], [5.28, 4.58, 4.08], [7.07, 1.76, 5.65], [6.4, 11.08, 9.04], [14.33, 10.08, 3.18], [3.99, 1.87, 12.48], [1.9, 3.66, 3.46], [5.01, 9.18, 1.43], [4.37, 5.43, 10.84], [12.2, 2.07, 12.75], [2.32, 12.99, 8.97], [12.96, 4.06, 5.04], [5.12, 4.62, 0.16], [4.82, 1.32, 2.17], [1.51, 11.02, 5.98], [1.56, 5.72, 2.4], [3.44, 2.25, 8.23], [2.77, 6.25, 6.8], [9.99, 5.58, 8.04], [7.45, 6.86, 2.71], [13.95, 8.31, 1.62], [9.2, 2.64, 10.54], [12.97, 6.7, 3.07], [9.27, 2.9, 14.19], [4.19, 7.92, 7.52], [7.87, 12.68, 10.2], [13.34, 3.52, 1.3], [0.9, 0.8, 5.87], [10.71, 0.29, 1.74], [8.95, 12.23, 3.95], [5.0, 0.31, 11.04], [12.7, 9.06, 6.26], [13.05, 11.72, 12.84]]}}, "density": {"method": "The volume that VASP's r²SCAN+rVV10 gave after the learned potential's quench.", "known_error": "It was about 4% under the measured density in 32 chalcogenide glasses and films.", "g_per_cm3": 4.5}, "thermal_conductivity": {"method": "Calculated by the harmonic theory of Allen and Feldman, in r²SCAN+rVV10 without spin, by our plane-wave PAW DFT code. That relaxed the cell's atoms again at its volume, to 0.003 eV/Å, and found its force constants by perturbation theory, at 300 eV and Γ. They were interpolated to 4×4×4 wavevectors, with the long-ranged forces of the Born charges. A mode's diffusivity sums its couplings to the others by the heat flux, and we gave that sum's delta function a Gaussian's standard deviation of 0.37 meV, which is four spacings of the lower half of the modes. The modes have Bose–Einstein statistics, and the structure is frozen at every temperature. Anharmonicity, the long free paths of sound waves, any electrons' heat and a film's interfaces are left out.", "known_error": "It usually reads low, and it failed its check on changes. For about 35 chalcogenide glasses and films at room temperature, it gave a median of about 0.75 of the measured value, and 0.6 to 1.15 for eight in ten. Most bulk selenides read about 0.7, as did Ge₂Sb₂Te₅, the best-measured film, while one laboratory's films and two Te-rich glasses mostly read high. It followed the changes among bulk Ge–Ga–Se glasses, but among like tellurides it did worse than assuming none. Other temperatures are unchecked, and many such glasses soften or crystallise below 600 K.", "at_300_k_w_per_m_k": 0.135, "along_x_y_and_z_at_300_k_w_per_m_k": [0.147, 0.126, 0.131], "by_temperature_w_per_m_k": {"100 K": 0.124, "150 K": 0.13, "200 K": 0.133, "250 K": 0.134, "300 K": 0.135, "400 K": 0.136, "500 K": 0.136, "600 K": 0.136}}, "dielectric_response": {"method": "Perturbation theory in r²SCAN+rVV10 by our DFT code, on one shifted k-point, with the ions' part from the harmonic modes at Γ. One soft mode can dominate that part in a cell.", "known_error": "These weren't checked against measurements, and defect levels in a quenched cell's gap can inflate them. In 99 chalcogenide cells the electronic constant was a median 6% above that of a method in VASP, and the static one 9%. In this cell, the program warned that the k-points may be too few for this response.", "electronic_dielectric_constant": 8.34, "static_dielectric_constant": 14.8, "mean_born_charges_e": {"As": 1.89, "Ge": 2.55, "Sb": 2.79, "Se": -0.82}}, "run_times": ["r²SCAN+rVV10 relaxation, perturbation theory with a field and Allen–Feldman sums in our DFT code (97 atoms): 1,082 s on 16 vCPUs (AMD EPYC)."]}